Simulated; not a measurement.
{"formula": "Mg8Pd2Ag", "space_group": "Cm", "property": "electric field gradients and quadrupole couplings", "method": {"name": "r²SCAN", "program": "our DFT code", "known_error": "In our tests on 74 crystals, 83 quadrupole couplings of various elements lay typically 10% from the measured ones, and within 25% four times in five, though small ones can be far off."}, "notes": ["The gradients are for atoms at rest. Vzz is the tensor's principal value of largest size. A coupling is the size of eQVzz/h, for the isotope's tabulated quadrupole moment Q (Stone, IAEA, INDC(NDS)-0833, 2021). A site's number counts its element's sites in the structure's order."], "caution": "Some of these results are doubtful; see the notes after them.", "structure": {"cell": {"a": 15.009, "b": 4.597, "c": 6.554, "beta": 111.62}, "sites": [["Mg", "2a", 0, 0, 0], ["Mg", "2a", 0.047, 0, 0.54], ["Mg", "2a", 0.2007, 0, 0.0229], ["Mg", "2a", 0.3551, 0, 0.8358], ["Mg", "2a", 0.4132, 0, 0.3426], ["Mg", "2a", 0.6272, 0, 0.2155], ["Mg", "2a", 0.6848, 0, 0.6948], ["Mg", "2a", 0.8386, 0, 0.525], ["Pd", "2a", 0.2083, 0, 0.4429], ["Pd", "2a", 0.5231, 0, 0.7761], ["Ag", "2a", 0.8345, 0, 0.0977]], "relaxed_in": "r²SCAN", "starting_structure": "a calculated one from the Alexandria database"}, "values": {"sites": {"Mg1": {"Vzz_1e21_V_per_m2": 0.73, "asymmetry": 0.89, "Vzz_axis": "at 80° to its shortest bond (to Ag)", "isotope": "25Mg", "quadrupole_coupling_size_MHz": 3.5, "highest_NQR_line_MHz": 0.942}, "Mg2": {"Vzz_1e21_V_per_m2": 0.98, "asymmetry": 0.24, "Vzz_axis": "at 89° to its shortest bond (to Pd)", "isotope": "25Mg", "quadrupole_coupling_size_MHz": 4.73, "highest_NQR_line_MHz": 1.4}, "Mg3": {"Vzz_1e21_V_per_m2": -0.44, "asymmetry": 0.17, "Vzz_axis": "at 35° to its shortest bond (to Pd)", "isotope": "25Mg", "quadrupole_coupling_size_MHz": 2.11, "highest_NQR_line_MHz": 0.631}, "Mg4": {"Vzz_1e21_V_per_m2": 0.54, "asymmetry": 0.99, "isotope": "25Mg", "quadrupole_coupling_size_MHz": 2.6, "highest_NQR_line_MHz": 0.69}, "Mg5": {"Vzz_1e21_V_per_m2": 1.7, "asymmetry": 0.39, "Vzz_axis": "at 83° to its shortest bond (to Pd)", "isotope": "25Mg", "quadrupole_coupling_size_MHz": 8.17, "highest_NQR_line_MHz": 2.38}, "Mg6": {"Vzz_1e21_V_per_m2": 2.14, "asymmetry": 0.14, "Vzz_axis": "at 82° to its shortest bond (to Pd)", "isotope": "25Mg", "quadrupole_coupling_size_MHz": 10.3, "highest_NQR_line_MHz": 3.07}, "Mg7": {"Vzz_1e21_V_per_m2": -0.57, "asymmetry": 0.19, "Vzz_axis": "towards a neighbouring Mg", "isotope": "25Mg", "quadrupole_coupling_size_MHz": 2.75, "highest_NQR_line_MHz": 0.82}, "Mg8": {"Vzz_1e21_V_per_m2": 0.5, "asymmetry": 0.2, "Vzz_axis": "at 30° to its shortest bond (to Ag)", "isotope": "25Mg", "quadrupole_coupling_size_MHz": 2.43, "highest_NQR_line_MHz": 0.723}, "Pd1": {"Vzz_1e21_V_per_m2": 2.59, "asymmetry": 0.19, "isotope": "105Pd", "quadrupole_coupling_size_MHz": 41.4, "highest_NQR_line_MHz": 12.3}, "Pd2": {"Vzz_1e21_V_per_m2": 1.59, "asymmetry": 0.92, "isotope": "105Pd", "quadrupole_coupling_size_MHz": 25.3, "highest_NQR_line_MHz": 6.78}, "Ag": {"Vzz_1e21_V_per_m2": 4.23, "asymmetry": 0.32}}}, "ground_state": {"method": "r²SCAN", "program": "our DFT code", "energy_above_hull_meV_per_atom": 34, "magnetic_order": "none"}, "notes_on_the_results": {"notes": ["At Mg3, a coarser mesh of k-points changes the gradient by 9%.", "At Mg4, a coarser mesh of k-points changes the gradient by 6%.", "At Mg8, a coarser mesh of k-points changes the gradient by 6%.", "The gradient at Pd1 and Pd2 is what is left of large parts that cancel. In our repeats of gradients over 0.3 × 10²¹ V/m² that passed our other checks, our DFT code's and VASP's sizes differed by over a quarter at 3 of 36 sites of Pd and 12 of 55 of Pt.", "At Pd1, Pd2 and Ag, a coarser mesh of k-points may change the gradient by up to a quarter, or by 0.04 × 10²¹ V/m² where it is small.", "Where the asymmetry is near 1, Vzz's sign and axis say little."]}, "run_times": {"this_property": ["Our DFT code, r²SCAN single point with electric field gradients, 2 runs (11 atoms): 28 s (432 k-points) and 46 s (960 k-points) on 16 vCPUs (Intel Xeon)."]}}